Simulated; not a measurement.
{"formula": "Ni3Sb(PO4)4", "space_group": "Pm", "property": "Bader charges", "method": {"name": "r²SCAN+U (U = 2.4 eV on Ni), with Bader's analysis of the density", "program": "our DFT code", "known_error": "In our tests on over 100 crystals, our DFT code's and VASP's mean charges of an element differed by 0.01 e in the median, and by about 0.3 e at most, in perchlorates, where our DFT code's match a calculation with all the electrons."}, "notes": ["Sites are numbered by element in the order of the structure's list, and are given only where an element's atoms differ by 0.05 e or more.", "A Bader charge is not an oxidation state: in a salt it's usually smaller, and in an alloy it also counts how the atoms share the space.", "Our own script averages the atoms' charges, and gives any maximum of the density on a bond between two like atoms of a non-metal or metalloid to those atoms.", "Electrons between the atoms, as in an electride, count as an atom's unless the density has a maximum there.", "The values leave out spin–orbit coupling.", "The remaining notes are on the crystal's structure and ground state.", "r²SCAN+U can choose the wrong magnetic order, or give one to a crystal that really has none."], "caution": "The crystal's structure or ground state is in some doubt; see the notes after the results.", "values": {"mean_charges_e": {"Ni": 1.48, "Sb": 3.15, "P": 3.85, "O": -1.44}, "charges_of_unlike_sites_e": {"Ni1": 1.51, "Ni2": 1.45, "Ni3": 1.47, "O1": -1.51, "O2": -1.37, "O3": -1.44, "O4": -1.46, "O5": -1.4, "O6": -1.48, "O7": -1.46, "O8": -1.5, "O9": -1.44, "O10": -1.41, "O11": -1.42, "O12": -1.42}, "mean_basin_volumes_Å3": {"Ni": 8.8, "Sb": 9.1, "P": 2.8, "O": 13.7}}, "structure": {"cell": {"a": 4.767, "b": 5.727, "c": 9.745, "beta": 89.77}, "sites": [["Ni", "1a", 0, 0, 0], ["Ni", "1a", 0.3675, 0, 0.5079], ["Ni", "1b", 0.5054, 0.5, 0.9661], ["Sb", "1b", 0.8776, 0.5, 0.4506], ["P", "1a", 0.56, 0, 0.8245], ["P", "1a", 0.834, 0, 0.3103], ["P", "1b", 0.0584, 0.5, 0.1368], ["P", "1b", 0.3034, 0.5, 0.6464], ["O", "1a", 0.1396, 0, 0.3421], ["O", "1a", 0.2417, 0, 0.8429], ["O", "1a", 0.6057, 0, 0.6691], ["O", "1a", 0.7547, 0, 0.1634], ["O", "1b", 0.1372, 0.5, 0.2979], ["O", "1b", 0.2641, 0.5, 0.7954], ["O", "1b", 0.6167, 0.5, 0.6054], ["O", "1b", 0.7453, 0.5, 0.133], ["O", "2c", 0.1455, 0.2966, 0.5658], ["O", "2c", 0.2085, 0.29, 0.0701], ["O", "2c", 0.6792, 0.211, 0.3915], ["O", "2c", 0.7092, 0.21, 0.8948]], "relaxed_in": "r²SCAN+U (U = 2.4 eV on Ni)", "starting_structure": "a calculated one from the Alexandria database"}, "ground_state": {"method": "r²SCAN+U", "program": "our DFT code", "energy_above_hull_meV_per_atom": 101, "magnetic_order": "ferromagnetic", "kind_of_order_is_decided_in_this_method": false}, "notes_on_the_results": {"notes": ["The remaining notes are on the crystal's structure and ground state.", "The magnetic order is undecided, since the lowest states are too close to rank with confidence.", "The crystal comes out as a metal with its U, which suits insulators: a U favours moments, and an order of charges or orbitals that would open a gap can be missed."]}, "run_times": {"this_property": ["Our DFT code, r²SCAN+U single point with Bader charges (24 atoms, 336 k-points, spin-polarised): 3.1 min on 16 vCPUs (AMD EPYC)."]}}